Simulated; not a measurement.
{"formula": "TaCrPd6", "space_group": "P4/mmm", "property": "Bader charges", "method": {"name": "r²SCAN, with Bader's analysis of the density", "program": "our DFT code", "known_error": "In our tests on over 100 crystals, our DFT code's and VASP's mean charges of an element differed by 0.01 e in the median, and by about 0.3 e at most, in perchlorates, where our DFT code's match a calculation with all the electrons."}, "notes": ["A Bader charge is not an oxidation state: in a salt it's usually smaller, and in an alloy it also counts how the atoms share the space.", "Our own script averages the atoms' charges, and gives any maximum of the density on a bond between two like atoms of a non-metal or metalloid to those atoms.", "Electrons between the atoms, as in an electride, count as an atom's unless the density has a maximum there.", "The values leave out spin–orbit coupling.", "The remaining notes are on the crystal's structure and ground state.", "r²SCAN can give a metal moments that are too large, or that the real one lacks, and can choose the wrong order."], "values": {"mean_charges_e": {"Ta": 1.65, "Cr": 0.94, "Pd": -0.43}, "mean_basin_volumes_Å3": {"Ta": 12.6, "Cr": 11.4, "Pd": 16.1}}, "structure": {"cell": {"a": 3.924, "c": 7.824}, "sites": [["Ta", "1a", 0, 0, 0], ["Cr", "1b", 0, 0, 0.5], ["Pd", "1c", 0.5, 0.5, 0], ["Pd", "1d", 0.5, 0.5, 0.5], ["Pd", "4i", 0, 0.5, 0.2437]], "relaxed_in": "r²SCAN", "starting_structure": "a calculated one from the Alexandria database"}, "ground_state": {"method": "r²SCAN", "program": "our DFT code", "energy_above_hull_meV_per_atom": 0, "magnetic_order": "antiferromagnetic"}, "run_times": {"this_property": ["Our DFT code, r²SCAN single point with Bader charges (16 atoms, 392 k-points, spin-polarised): 36 s on 16 vCPUs (AMD EPYC)."]}}